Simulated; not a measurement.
{"formula": "Ba3Ni2Sn7", "space_group": "Cmmm", "property": "optical response and colour of a metal", "method": {"name": "r²SCAN", "program": "dft", "known_error": "In our tests on 21 metals, its reflectance near 633 nm missed the measured one by 4 percentage points in the median, but by 19 to 28 in copper, TiN and AuAl₂, and in an earlier test by 38 in VN."}, "notes": ["The spectrum is that of independent particles, without local fields or spin–orbit coupling. The free electrons' damping isn't calculated, but taken as 0.1 eV. The transitions between bands are smeared by 0.1 eV, and their lifetimes, which would smooth peaks and dips, are left out.", "A reflectance is a flat surface's at normal incidence, and the colour is that of its mirror reflection in daylight. They and ε are means over polarisations. The film is free-standing and has that mean ε, and the sunlight is AM1.5G. The sphere is far smaller than the wavelength, and a value for a range is a mean over photon energy. The dip is the lowest clear local minimum from 390 to 750 nm, and its place is only rough.", "The lowest plasmon is taken as the first energy at which ε₁ rises through zero with an ε₂ under 2, or under 5 if that zero is sharp. The strongest peak of energy loss can lie far higher. Over 8 eV ε₁ often grazes zero, so the plasmon can be many eV wide, and another zero could have counted. Its energy hasn't been tested against measurement."], "structure": {"cell": {"a": 4.729, "b": 28.673, "c": 4.883}, "sites": [["Ba", "2a", 0, 0, 0], ["Ba", "4j", 0, 0.3164, 0.5], ["Ni", "4i", 0, 0.1278, 0], ["Sn", "2c", 0.5, 0, 0.5], ["Sn", "4i", 0, 0.2185, 0], ["Sn", "4i", 0, 0.4092, 0], ["Sn", "4j", 0, 0.0889, 0.5]], "relaxed_in": "r²SCAN", "starting_structure": "a calculated one from the Alexandria database"}, "values": {"unscreened_plasma_energy_of_free_electrons_eV": 3.7, "least_unscreened_plasma_energy_over_polarisations_eV": 2.37, "polarisation_of_plasmon_and_onset": "along a", "lowest_plasmon_eV": 11.58, "interband_onset_eV": null, "reflectance_percent": {"450 nm": 57, "550 nm": 50, "633 nm": 50, "650 nm": 51}, "permittivity_at_633_nm": {"ε1": -0.99, "ε2": 16}, "dip_in_reflectance": {"wavelength_nm": 570, "reflectance_percent": 49}, "interband_ε2": {"0.5 eV": 53, "0.75 eV": 41, "1 eV": 35, "1.25 eV": 24, "1.5 eV": 20, "2 eV": 15, "3 eV": 12, "5 eV": 5.5}, "plasmonic_quality_−ε1/ε2_at_633_nm": 0.06, "colour_CIELAB": {"L*": 76, "a*": 1, "b*": -5, "C*": 5}, "sunlight_absorbed_by_an_opaque_piece_percent": 41, "daylight_through_a_10_nm_film_percent": 27, "width_of_hyperbolic_range_eV": 0.0, "absorption_of_a_small_sphere_in_water_um2_per_um3": {"400 to 700 nm": 17, "700 to 1350 nm": 6.3}, "mean_interband_ε2_from_800_to_2500_nm": 32}, "ground_state": {"method": "r²SCAN", "program": "dft", "energy_above_hull_meV_per_atom": 108, "magnetic_order": "none"}, "notes_on_the_results": {"notes": ["The free electrons' plasma energy is 3.70 eV (4.2 along a, 2.4 along b and 4.2 along c). The plasmon is given for light polarised along a, where the crystal conducts best. That polarisation's ε₁ first rises through zero at 2.07 eV, but with an ε₂ of 17 that is too damped to count as a plasmon. The lowest zero that is sharp, or has little loss, is the plasmon at 11.58 eV.", "For light polarised along a, the ε₂ of the transitions between bands is already over 1 at 0.3 eV, the lowest energy that is looked at, so no onset is given. A clear window, in which it stays under 1 just above the plasmon, is looked for only where the plasmon lies under 5 eV.", "At 633 nm, by axis, ε is −0.84 + 17i along a, −2.5 + 18i along b and 0.37 + 12i along c. Depending on the polarisation, it reflects 52% along a, 55% along b and 45% along c, a contrast of 10 points.", "The absorption of a small sphere of it in water has no strong, clear peak between 0.5 and 5 eV, but rises to 90 μm² per μm³ by 5 eV. The sphere's plasmon needs ε₁ near −3.5 and a small ε₂.", "From 1.95 eV to 2.43 eV, ε₁ is negative for one polarisation and positive for another, and that is the widest of several such stretches. But to count as hyperbolic it has to be larger in size than ε₂ in both, and no such range is 0.05 eV wide. Within that stretch it comes nearest at 2.07 eV, where ε is 0.02 + 17i along a, −2.1 + 17i along b and 1.7 + 13i along c."]}, "run_times": {"this_property": ["r²SCAN single point with independent-particle optics (12 atoms, 243 k-points, 200 bands, k·p interpolation between the k-points): 4.0 min on 4 vCPUs (Intel Xeon)."]}}